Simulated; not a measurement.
{"formula": "Ca2Bi2O5", "space_group": "P-1", "property": "dielectric response", "method": {"name": "r²SCAN perturbation theory, at 0 K", "program": "dft", "known_error": "In our tests of r²SCAN on salts of Pb or Bi, without spin–orbit coupling, the static permittivity was typically 17% from the measured one and up to 68% (12 crystals), and no electronic permittivity under 10 was compared with a measurement."}, "notes": ["The indices and the reflectance, at normal incidence, hold well below the gap and above the vibrations, and the polarisability is by Clausius and Mossotti's relation. A single permittivity is a mean over directions, and the single index and the reflectance follow from the mean electronic permittivity. The principal indices are listed lowest first, and the birefringence is their spread.", "Tensors have x along a and y in the plane of a and b, and a Born tensor is that of the atom at its site's listed position, with a row for each direction of the field. An element's sites are numbered in the structure's order.", "The listed frequencies are harmonic, at Γ and transverse, with each degenerate set given once. Stability away from Γ wasn't calculated."], "caution": "The crystal's structure or ground state is in some doubt; see the notes after the results.", "structure": {"cell": {"a": 10.112, "b": 10.165, "c": 10.524, "alpha": 107.45, "beta": 116.87, "gamma": 93.32}, "sites": [["Ca", "2i", 0.0232, 0.4407, 0.3368], ["Ca", "2i", 0.071, 0.6709, 0.161], ["Ca", "2i", 0.1552, 0.9101, 0.9771], ["Ca", "2i", 0.2992, 0.2841, 0.1855], ["Ca", "2i", 0.3947, 0.653, 0.4848], ["Ca", "2i", 0.3993, 0.8426, 0.8538], ["Bi", "2i", 0.0727, 0.8116, 0.5341], ["Bi", "2i", 0.189, 0.0734, 0.3326], ["Bi", "2i", 0.2507, 0.1655, 0.8215], ["Bi", "2i", 0.2926, 0.5572, 0.0138], ["Bi", "2i", 0.3484, 0.4248, 0.6478], ["Bi", "2i", 0.4793, 0.9305, 0.3051], ["O", "2i", 0.0248, 0.0636, 0.7223], ["O", "2i", 0.0722, 0.5858, 0.9231], ["O", "2i", 0.1029, 0.1203, 0.1382], ["O", "2i", 0.12, 0.4239, 0.5786], ["O", "2i", 0.1362, 0.769, 0.7366], ["O", "2i", 0.152, 0.6708, 0.4081], ["O", "2i", 0.1949, 0.3403, 0.9668], ["O", "2i", 0.2228, 0.8829, 0.22], ["O", "2i", 0.3015, 0.959, 0.6773], ["O", "2i", 0.3254, 0.4049, 0.4339], ["O", "2i", 0.3315, 0.0897, 0.9968], ["O", "2i", 0.3251, 0.606, 0.232], ["O", "2i", 0.3991, 0.8324, 0.0724], ["O", "2i", 0.4286, 0.1331, 0.3409], ["O", "2i", 0.441, 0.638, 0.7257]], "relaxed_in": "r²SCAN", "starting_structure": "a calculated one from the Materials Project"}, "values": {"static_permittivity": 21.1, "electronic_permittivity": 4.44, "ionic_permittivity": 16.6, "refractive_index": 2.11, "principal_refractive_indices": [2.042, 2.109, 2.168], "birefringence": 0.125, "reflectance_below_the_gap": 0.127, "electronic_polarisability_Å3_per_formula_unit": 19.0, "static_permittivity_tensor": [[23.3, -2.1, -0.8], [-2.1, 25.6, 6.7], [-0.8, 6.7, 14.4]], "electronic_permittivity_tensor": [[4.64, 0.09, 0.07], [0.09, 4.3, 0.16], [0.07, 0.16, 4.38]], "born_charges_e": [{"site": "Ca1", "mean": 2.48, "tensor": [[2.02, -0.24, 0.26], [0.06, 2.96, -0.09], [0.11, -0.15, 2.45]]}, {"site": "Ca2", "mean": 2.5, "tensor": [[2.89, 0.36, -0.26], [0.16, 2.24, 0.33], [-0.02, 0.27, 2.36]]}, {"site": "Ca3", "mean": 2.47, "tensor": [[2.4, -0.24, -0.02], [-0.02, 2.05, -0.23], [0.03, -0.21, 2.95]]}, {"site": "Ca4", "mean": 2.58, "tensor": [[2.38, 0.26, -0.18], [0.64, 2.64, -0.34], [-0.31, -0.12, 2.73]]}, {"site": "Ca5", "mean": 2.61, "tensor": [[2.76, 0.21, -0.01], [0.17, 2.64, -0.17], [-0.26, -0.13, 2.42]]}, {"site": "Ca6", "mean": 2.59, "tensor": [[2.48, -0.09, 0.15], [-0.55, 2.49, -0.16], [0.28, -0.23, 2.81]]}, {"site": "Bi1", "mean": 3.55, "tensor": [[3.29, 0.81, 0.19], [0.58, 3.61, 0.74], [-0.04, 0.76, 3.76]]}, {"site": "Bi2", "mean": 3.42, "tensor": [[5.01, 0.54, -0.16], [0.55, 2.92, -0.16], [0.13, 0.04, 2.33]]}, {"site": "Bi3", "mean": 3.4, "tensor": [[3.51, -0.95, 0.06], [-1.0, 3.19, 1.03], [-0.38, 0.66, 3.5]]}, {"site": "Bi4", "mean": 3.06, "tensor": [[2.0, 0.2, 0.36], [0.38, 4.19, 0.52], [0.54, 0.89, 2.98]]}, {"site": "Bi5", "mean": 2.93, "tensor": [[3.54, 0.2, 0.25], [0.37, 2.58, 0.29], [0.53, 0.17, 2.68]]}, {"site": "Bi6", "mean": 3.47, "tensor": [[4.97, -0.02, 0.17], [0, 2.62, 0.65], [0.07, 0.44, 2.8]]}, {"site": "O1", "mean": -2.62, "tensor": [[-3.85, -1.16, -0.72], [-0.93, -2.14, -0.49], [-0.74, -0.42, -1.86]]}, {"site": "O2", "mean": -2.11, "tensor": [[-2.35, 0.11, -0.21], [0.39, -1.81, 0.14], [-0.53, 0.09, -2.18]]}, {"site": "O3", "mean": -2.09, "tensor": [[-1.98, 0.06, -0.21], [-0.23, -1.88, 0.8], [0, 0.38, -2.42]]}, {"site": "O4", "mean": -2.36, "tensor": [[-3.27, -0.11, -0.82], [-0.18, -1.98, -0.16], [-0.68, -0.2, -1.81]]}, {"site": "O5", "mean": -2.26, "tensor": [[-1.76, -0.36, 0.05], [-0.22, -2.23, 0.55], [-0.13, 0.45, -2.79]]}, {"site": "O6", "mean": -2.28, "tensor": [[-2.62, 0.39, 0.48], [0.54, -2.11, -0.41], [0.68, -0.54, -2.12]]}, {"site": "O7", "mean": -2.46, "tensor": [[-1.78, 0.15, 0.25], [0.22, -3.5, -0.89], [0.24, -1.02, -2.1]]}, {"site": "O8", "mean": -2.28, "tensor": [[-3.19, 0.52, -0.04], [0.23, -2.04, -0.61], [-0.07, -0.3, -1.62]]}, {"site": "O9", "mean": -2.74, "tensor": [[-3.76, -0.62, -0.49], [-0.71, -2.48, -0.89], [-0.49, -0.69, -1.98]]}, {"site": "O10", "mean": -2.22, "tensor": [[-1.96, -0.21, 0.77], [-0.17, -2.1, 0.14], [0.53, 0.2, -2.59]]}, {"site": "O11", "mean": -2.12, "tensor": [[-1.68, 0.19, -0.22], [0, -2.14, 0.51], [0.12, 0.63, -2.53]]}, {"site": "O12", "mean": -2.33, "tensor": [[-2.14, 0.07, 0.14], [0.1, -1.67, -0.05], [0.42, 0.26, -3.18]]}, {"site": "O13", "mean": -2.5, "tensor": [[-2.04, -0.06, 0.21], [-0.07, -2.23, -0.54], [0.06, -0.04, -3.23]]}, {"site": "O14", "mean": -2.45, "tensor": [[-3.13, 0.44, 0.15], [0.07, -2.71, -0.02], [0.02, -0.38, -1.51]]}, {"site": "O15", "mean": -2.23, "tensor": [[-1.75, -0.45, -0.12], [-0.39, -3.11, -0.49], [-0.09, -0.79, -1.82]]}], "infrared_active_frequencies_cm-1": [39, 50, 55, 61, 68, 70, 73, 78, 84, 88, 92, 97, 103, 104, 107, 113, 117, 119, 132, 134, 141, 147, 151, 157, 162, 170, 180, 190, 199, 204, 206, 211, 219, 223, 231, 233, 238, 244, 249, 252, 259, 264, 267, 274, 277, 281, 291, 301, 311, 320, 330, 333, 342, 352, 360, 361, 376, 384, 396, 405, 416, 430, 437, 464, 475, 494, 509, 518, 537, 555, 561, 566, 575, 579, 592, 607, 618, 640], "permittivity_that_each_adds": [1.57, 0.18, 0.02, 0.18, 0.03, 0.22, 0.47, 0.37, 0.22, 0.28, 0.2, 0.53, 0.27, 0.54, 0.37, 1.16, 0.49, 0.16, 0.23, 0.74, 0.15, 1.0, 0.08, 0.3, 1.1, 0.1, 0.39, 0.26, 0.09, 0.21, 0.02, 0.24, 0.23, 0.33, 0.11, 0.06, 0.04, 0.13, 0.08, 0.11, 0.03, 0.12, 0.08, 0.04, 0.22, 0.05, 0.23, 0.03, 0.03, 0.18, 0.09, 0.27, 0.24, 0.15, 0.06, 0.12, 0.11, 0.02, 0.12, 0.01, 0.08, 0.06, 0.09, 0.14, 0.02, 0.23, 0.1, 0.02, 0.04, 0.07, 0.04, 0.05, 0.04, 0.03, 0.06, 0.05, 0.02, 0.02], "other_optical_frequencies_cm-1": [43, 52, 53, 56, 60, 63, 70, 73, 76, 78, 82, 85, 88, 95, 97, 103, 110, 113, 115, 123, 127, 134, 141, 150, 159, 164, 171, 178, 188, 195, 199, 201, 208, 212, 215, 219, 223, 232, 235, 245, 245, 251, 255, 260, 264, 270, 273, 283, 288, 296, 307, 314, 320, 325, 330, 346, 351, 362, 367, 376, 382, 403, 414, 422, 436, 439, 454, 473, 495, 505, 525, 532, 552, 556, 568, 584, 589, 606, 621, 628, 630], "highest_polar_longitudinal_frequency_cm-1": 659}, "ground_state": {"method": "r²SCAN", "program": "dft", "energy_above_hull_meV_per_atom": 7, "magnetic_order": "none"}, "notes_on_the_results": {"notes": ["Of the 16.6 that the ions add to the mean permittivity, 1.57 comes from the vibration at 39 cm⁻¹ (kinetic energy 70% Bi, 19% O and 12% Ca). The polar vibrations' mean frequency, weighted by what each adds and taken over inverse squares, is 91 cm⁻¹.", "The lowest optical vibration's kinetic energy is 70% Bi, 19% O and 12% Ca, and the highest one's 95% O.", "The structure's symmetry forbids piezoelectricity.", "The remaining notes are on the crystal's structure and ground state.", "Learned potentials relaxed some other structures of this formula and put them higher, and DFT didn't calculate them, so one may still be lower.", "Without spin–orbit coupling, a wide gap in r²SCAN of an oxide of Bi is typically within about 10% of the measured edge of absorption."]}, "run_times": {"this_property": ["r²SCAN DFPT Γ-point phonons, permittivity and Born charges with their ground state (54 atoms, 18 k-points, further k-points of its own for the field's response): 8.4 min on 16 vCPUs (AMD EPYC)."]}}